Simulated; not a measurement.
{"formula": "BaCu2RhF8", "space_group": "C2/m", "property": "electric field gradients and quadrupole couplings", "method": {"name": "r²SCAN+U (U = 3 eV on Cu)", "program": "dft", "known_error": "In our tests on 74 crystals, none a known magnet or with a U, 83 quadrupole couplings lay typically 10% from the measured ones, but small ones can be far off, and in four salts with nearly degenerate d orbitals Fe's Mössbauer splittings were mostly 1.6 to 3 times too large."}, "notes": ["The gradients are for atoms at rest. Vzz is the tensor's principal value of largest size. A coupling is the size of eQVzz/h, for the isotope's tabulated quadrupole moment Q (Stone, IAEA, INDC(NDS)-0833, 2021). A site's number counts its element's sites in the structure's order.", "The gradients are those of the magnetic state, whose order, uneven filling of the orbitals or slight distortion can give a site a gradient or an asymmetry that the structure's symmetry forbids. Where it makes a site's atoms differ, the largest is given. An NQR line leaves out the hyperfine field of that order, which would split it.", "The remaining notes are on the crystal's structure and ground state.", "r²SCAN+U can choose the wrong magnetic order, or give one to a crystal that really has none."], "caution": "Some of these results are doubtful; see the notes after them.", "structure": {"cell": {"a": 8.061, "b": 5.446, "c": 7.857, "beta": 94.02}, "sites": [["Ba", "2a", 0, 0, 0], ["Cu", "4i", 0.3289, 0, 0.6997], ["Rh", "2c", 0, 0, 0.5], ["F", "4i", 0.241, 0, 0.4694], ["F", "4i", 0.3229, 0, 0.9392], ["F", "8j", 0.0197, 0.2354, 0.6936]], "relaxed_in": "r²SCAN+U (U = 3 eV on Cu)", "starting_structure": "a calculated one from the Alexandria database"}, "values": {"sites": {"Ba": {"Vzz_1e21_V_per_m2": -12.4, "asymmetry": 0.01, "isotope": "137Ba", "quadrupole_coupling_size_MHz": 70.7, "highest_NQR_line_MHz": 35.3}, "Cu": {"Vzz_1e21_V_per_m2": 6.63, "asymmetry": 0.0, "Vzz_axis": "towards a neighbouring F", "isotope": "63Cu", "quadrupole_coupling_size_MHz": 35.3, "highest_NQR_line_MHz": 17.6}, "Rh": {"Vzz_1e21_V_per_m2": 4.27, "asymmetry": 0.3}, "F1": {"Vzz_1e21_V_per_m2": -12.4, "asymmetry": 0.89}, "F2": {"Vzz_1e21_V_per_m2": 7.49, "asymmetry": 0.14}, "F3": {"Vzz_1e21_V_per_m2": 13.0, "asymmetry": 0.52}}}, "ground_state": {"method": "r²SCAN+U", "program": "dft", "energy_above_hull_meV_per_atom": 166, "magnetic_order": "ferromagnetic", "kind_of_order_is_decided_in_this_method": false}, "notes_on_the_results": {"notes": ["By Löwdin's projections, Cu's d orbitals hold 9.53 electrons, and dxy + dx²−y² − (dxz + dyz)/2 − dz² is +0.43, with z along the axis of Vzz. These counts move charge from anions to cations, so they compare only between sites with like neighbours, and to about 0.03 electron. A positive imbalance makes Vzz more positive, but uneven p orbitals, which aren't counted, often outweigh it.", "At Ba, Rh, F1, F2 and F3, a coarser mesh of k-points may change the gradient by up to a quarter, or by 0.04 × 10²¹ V/m² where it is small.", "Where the asymmetry is near 1, Vzz's sign and axis say little.", "The remaining notes are on the crystal's structure and ground state.", "The magnetic order is undecided, since the lowest states are too close to rank with confidence.", "The electrons with a U may settle in several states, and this is the lowest that a search found in this cell.", "The ground state's Fermi level lies about 0.4 eV above a gap of about 0.8 eV, with 1 electron between them for every 12 atoms, and about 0.2 eV below a gap of about 1.1 eV, with 1 hole between them for every 12 atoms.", "The crystal comes out as a metal with its U, which suits insulators: a U favours moments, and an order of charges or orbitals that would open a gap can be missed."]}, "run_times": {"this_property": ["r²SCAN+U single point with electric field gradients, 2 runs (12 atoms, spin-polarised): 87 s (1,152 k-points) and 92 s (576 k-points) on 16 vCPUs.", "r²SCAN+U single point (12 atoms, 576 k-points, spin-polarised): 2.1 min on 16 vCPUs (Intel Xeon).", "Together these used 81 vCPU-minutes."]}}